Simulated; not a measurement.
{"film": "amorphous Ga–Zn oxide (Ga:Zn = 1:2)", "defect": "one Cl in place of an O", "series": "Cl atoms in place of O in amorphous Ga–Zn oxide (Ga:Zn = 1:2), from site to site", "method": "Plane-wave PAW DFT in our DFT code, at the one k-point (¼, ¼, ¼) and at the film's own fixed lattice. r²SCAN found the structures, with the middle of a smooth cutoff at 330 eV in the searches and then at 540 eV. HSE06, DD-PBE0 and HISS are single points at those structures, at 510 eV. DD-PBE0 has 1/ε∞ = 0.302 of exact exchange, by the film's calculated ε∞, and HISS is a double range-separated hybrid. An even number of electrons was relaxed without spin, and then tested for a lower magnetic state in r²SCAN, but not in the hybrids. \"HSE06, relaxed\" is no single point, but has each structure converged again in HSE06. At each charge DFT relaxed starting structures about the site. Where a first round of those gave a form of the wanted sort, with an even number of electrons, a learned potential proposed more. The lowest form of that sort was taken, which needn't be the lowest in the cell. Where hops were searched, it then settled, step by step, into any lower minimum that it reaches with its charge kept, either over less than 0.2 eV or, if that minimum is no hop away, by a way no higher than its lowest hop. The film wasn't annealed about it. At +1 it's the ion Cl⁻ at the chosen O's site, or within 2.5 Å of it. At −1, r²SCAN searched for a form that traps two further electrons on metals, of which one lies within 4.2 Å of that site or of the ion. Where there is none, or the level (+1/−1) lies over the conduction edge, it's a shallow donor as far as this search shows, and any such trap is at most metastable. Its starts had the ion at or beside its site, so that form and level are for an ion that has had no time to diffuse away. Parting into a neutral vacancy and a distant ion is often lower, and is estimated apart, where both were calculated. That adds the vacancy's formation energy to that of the added ion that is its cell's lowest in r²SCAN, with no interaction or barrier. Charge 0 wasn't searched, since all three traps of one electron that we tested gave it to the band in a larger cell. A formation energy has the Fermi level at the same method's conduction edge, counts Cl from ½Cl₂ and O from ½O₂ at rest, and has Kumagai and Oba's correction for a charge's images. A level (q/q′) is the Fermi level at which those charges' lowest forms tie. Unless they say otherwise, levels are counted from the same method's conduction edge in the perfect cell, with its atoms at rest, so a positive one is in the band. The valence edge is that cell's highest filled level, and a level under it means that the holes would rather be in the band. Two charges' forms may lie at different places, and what is calculated from both then includes the energy of that move. The edges are from a 2×2×2 mesh through Γ. Electrons that spread over more than a quarter of the atoms are the band's, and give no value. Atoms' charges and spins, lengths and harmonic wavenumbers are r²SCAN's, the last with all but the defect's own atoms held. A free energy adds the ideal gases, those atoms' modes and an O₂'s spin states, less the chosen O's three modes for each O of the film that those atoms include or replace, and no other change in the film's vibrations or edges. To see whether the glass itself had relaxed, each of r²SCAN's forms was undone and relaxed, which can miss a gain. A form one hop away wasn't, and may include one. It's the end of a hop that was recorded, and others may end lower. In, Ga and Zn count as bonded to O, F or N within 2.65, 2.35 and 2.5 Å, and to Cl within 0.35 more. Two anions are bonded within 2.1 Å, or 2.3 with Cl. A metal's count of O leaves out an added O₂. Its bond to O is broken or made if it passes that length by 0.15 Å on both sides. Coordinates are in Å from the middle of the defect's anions, or from the O that has most of a lone hole, as are a form's distances to the chosen site and to other forms. The film's change leaves out any atom that is added or taken out, with its bonds.", "film's_making": "The film is modelled by 7 cubic, periodic and stoichiometric cells of 156 atoms, with no surface and no hydrogen of their own. A learned potential cooled each from a melt, at 30 K/ps from 1,900 to 700 K, at no pressure. Most compositions were cooled more slowly, but those like this one then tend to crystallise. 1 more of this film's cells was dropped for beginning to crystallise. r²SCAN relaxed the cells to zero pressure, though a cube keeps a shear stress of about 1 GPa, and aged them: it put a vacancy (neutral, and +2) or a proton at each O, or a hydride beside each metal atom, relaxed, undid that and relaxed again, and kept any form that was over 0.04 eV lower with no O–O or metal–metal bond. A wider search can still find lower ones. A sputtered or ALD film isn't made so, and its structure may differ.", "known_errors": "At 30 sites of ten such defects in three compositions, r²SCAN's search was repeated with up to twice the starts and other random shakes. Of their 55 forms, 51 kept their energy within 0.05 eV. The other four differed by 0.3 to 0.5 eV (20 to 35% of r²SCAN's mean gap), two each way, so a search can miss a lower form. The two that fell were among the five traps beside F or Cl, so the level (+1/−1) may well be too high, there by 0.15 eV. In cells four times as large, relaxed again in r²SCAN at the lower cutoff and with no new search, 55 formation energies moved by 0.13 eV, and 39 levels by 0.12 (root mean squares; both about 9% of that gap). Those of charged added O, of two holes and of two trapped electrons moved by up to 0.5. At the same structures, 16 r²SCAN levels differed in VASP by 0.04 eV, and 47 formation energies by 0.08 (root mean squares; 3 and 6% of that gap). At 15 sites this defect's formation energy at +1 was higher there, by 0.13 eV (9%) on average, for a reason that we haven't traced. From each method's conduction edge, 27 two-electron levels of added O, and of N, F or Cl in an O's place, lay on average 0.60 eV higher in r²SCAN than in the RPA with G₀W₀'s edge, and 0.42 higher in HSE06 (20 and 14% of G₀W₀'s gap). DD-PBE0's and HISS's differed from the RPA's by 2 and 4% of it (root mean squares).", "lab_check": "No energy or level of this defect in an amorphous film was compared with a measurement, so those and their trends with composition are unchecked. In crystals, the enthalpies of making ZnCl₂, GaCl₃ and InCl₃ from their metals' oxides and Cl₂, with O₂ given off, were compared with measured ones, at 298 K and with r²SCAN's harmonic modes. HSE06's were 0.06 eV off for each Cl (a root mean square; 25% of these small enthalpies), within our bar of 0.2 eV, r²SCAN's 28%, DD-PBE0's 24% and HISS's 9%. HSE06's changes between metals were off by 12% of the measured changes, within our bar of 50%. None has dispersion, which would lower these open crystals, so errors may cancel there. HSE06's gap of amorphous InGaZnO₄ is 21% under measured ones, and DD-PBE0's and HISS's are 8 to 9% over.", "cell": {"atoms": "Ga24 Zn48 O84", "side_Å": 12.54, "film's_density_g/cm³": 5.14}, "site": "cell 6, site 126 (GaZn3), an O that was chosen at random, apart from its cell's others", "that_O_in_the_perfect_film": {"its_metals_(and_how_many_O_each_has)": "Ga at 1.85 Å (4 O), Zn at 1.97 Å (4 O), Zn at 2.02 Å (4 O), Zn at 2.12 Å (5 O)", "Bader_charge_e": -1.29, "electron's_potential_energy_over_the_mean_at_O_eV": 0.36, "atoms_within_3.5_Å_of_it_xyz": "O 0.00 0.00 0.00; Ga 1.50 0.69 -0.82; Zn 0.71 -1.84 0.04; Zn -1.69 0.65 -0.88; Zn -0.57 0.94 1.81; O 2.51 -0.71 -0.01; O -0.61 1.99 -1.84; O -2.30 1.42 0.78; O 1.04 0.22 2.65; O -2.28 -1.12 -1.35; O 1.76 0.27 -2.63; O 2.20 2.32 -0.35; O 1.05 -2.66 -1.71; Zn 2.80 -0.19 1.86; O 0.76 -3.06 1.52"}, "cell's_gap_eV": {"r²SCAN": 1.54, "HSE06": 2.76, "DD-PBE0": 3.98, "HISS": 3.66, "HSE06, relaxed": 2.77}, "calculated_static_permittivity_in_the_correction": 10.6, "charges": [{"charge": "+1", "starting_structures": "26", "it_is": "a chloride ion", "its_anions": [{"atom": "Cl", "its_metals_(and_how_many_O_each_has)": "Ga at 2.34 Å (3 O), Zn at 2.43 Å (3 O), Zn at 2.60 Å (4 O), Zn at 2.80 Å (4 O)", "Bader_charge_e": -0.63}], "from_the_chosen_site_Å": 0.42, "film's_change": {"furthest_move": "Zn by 0.86 Å", "move_over_0.5_Å": "4 Zn and 3 O", "bonds_broken": "2 Zn–O", "bonds_made": "6 Zn–O"}, "atoms_within_3.5_Å_xyz": "Cl 0.00 0.00 0.00; Ga 2.06 0.91 -0.62; Zn 1.36 -2.00 0.26; Zn -0.48 1.32 2.19; Zn -2.25 1.50 -0.74; O 2.81 -0.55 0.24; O -2.58 -0.42 -1.23; O -0.70 2.40 -1.60; O -2.13 1.78 1.18; O 1.17 0.49 2.82; O 1.97 0.57 -2.42; O 1.37 -2.50 -1.55; Zn 0.15 1.47 -3.02; Zn -1.71 -1.20 -2.75", "its_own_atoms'_wavenumbers_cm⁻¹": [289, 188, 165], "formation_energy_eV": {"r²SCAN": 1.57, "HSE06": 2.03, "DD-PBE0": 2.5, "HISS": 2.5, "HSE06, relaxed": 2.03}, "of_which_the_images'_correction_in_r²SCAN_eV": 0.09, "to_add_for_a_free_energy_eV": {"against": "1 bar of Cl₂ and 0.2 bar of O₂"}}, {"charge": "−1", "starting_structures": "41, of which 20 shared their charge with a band, or had no bond to hold it", "it_is": "a chloride ion, with two electrons trapped near it", "its_anions": [{"atom": "Cl", "its_metals_(and_how_many_O_each_has)": "Zn at 2.29 Å (3 O), Zn at 2.60 Å (4 O), Zn at 2.80 Å (4 O)", "Bader_charge_e": -0.69}], "trapped_electrons": {"of_the_highest_filled_level": "Ga with 2 O has 24% (and gains 0.96 e), Zn with 3 O has 9% (and gains 0.19 e)", "closest_of_those_metals": "Ga–Zn at 2.70 Å, against 3.32 in the perfect film"}, "from_the_chosen_site_Å": 1.91, "film's_change": {"furthest_move": "O by 1.64 Å", "move_over_0.5_Å": "7 O and 4 Zn", "bonds_broken": "1 Ga–O and 3 Zn–O", "bonds_made": "8 Zn–O"}, "atoms_within_3.5_Å_xyz": "Cl 0.00 0.00 0.00; Zn 2.09 -0.80 -0.48; Zn 0.19 -2.27 1.25; Zn 0.46 2.41 1.35; O -1.70 0.81 -2.15; O 2.06 -1.86 1.14; O -1.16 2.90 0.33; O -3.07 0.22 0.79; Ga -3.03 0.04 -1.02; O 0.26 -0.96 3.11; O 2.06 1.61 2.04; O -1.72 -2.51 1.40; Zn -1.33 2.68 -1.59; Zn 2.04 -0.30 2.73; Zn -2.44 1.93 1.52; O 2.24 -1.27 -2.32", "its_own_atoms'_wavenumbers_cm⁻¹": [278, 156, 109], "trapped_electrons'_Kohn–Sham_level_from_the_conduction_edge_eV": {"r²SCAN": -0.85, "HSE06": -1.65, "DD-PBE0": -2.74, "HISS": -2.24, "HSE06, relaxed": -1.67}, "formation_energy_eV": {"r²SCAN": 2.09, "HSE06": 2.05, "DD-PBE0": 1.58, "HISS": 2.05, "HSE06, relaxed": 2.02}, "of_which_the_images'_correction_in_r²SCAN_eV": 0.15, "to_add_for_a_free_energy_eV": {"against": "1 bar of Cl₂ and 0.2 bar of O₂"}}], "between_the_charges'_forms_in_r²SCAN_Å": {"+1 and −1": 1.7}, "levels_from_the_conduction_edge_eV": {"(+1/−1)": {"r²SCAN": 0.26, "HSE06": 0.01, "DD-PBE0": -0.46, "HISS": -0.22, "HSE06, relaxed": 0.0}}, "stablest_of_these_charges_at_the_conduction_edge,_before_any_hop": {"r²SCAN": "+1", "HSE06": "+1", "DD-PBE0": "−1", "HISS": "−1", "HSE06, relaxed": "−1"}, "those_methods_agree_on_it": false, "formation_energy_of_this_site's_bare_vacancy,_before_any_settling_elsewhere,_by_charge_eV": {"+2": {"r²SCAN": 3.82, "HSE06": 4.27, "DD-PBE0": 5.43, "HISS": 5.49, "HSE06, relaxed": 4.29}, "0": {"r²SCAN": 3.82, "HSE06": 3.65, "DD-PBE0": 3.76, "HISS": 4.07, "HSE06, relaxed": 3.64}}, "energy_of_filling_it_from_½Cl₂,_with_electrons_at_the_conduction_edge_eV": {"from charge 0 to +1": {"r²SCAN": -2.25, "HSE06": -1.61, "DD-PBE0": -1.26, "HISS": -1.57, "HSE06, relaxed": -1.61}, "from charge +2 to +1": {"r²SCAN": -2.25, "HSE06": -2.24, "DD-PBE0": -2.93, "HISS": -3.0, "HSE06, relaxed": -2.26}}, "if_it_parts_into_that_vacancy_and_a_distant_ion": {"added_ions_compared_in_this_cell": 1, "formation_energy_of_the_lowest_at_−1_eV": {"r²SCAN": -1.83, "HSE06": -1.77, "DD-PBE0": -2.34, "HISS": -2.27, "HSE06, relaxed": -1.78}, "its_sum_with_the_neutral_vacancy's_eV": {"r²SCAN": 1.99, "HSE06": 1.88, "DD-PBE0": 1.42, "HISS": 1.8, "HSE06, relaxed": 1.86}, "that_sum_over_the_searched_form_at_−1_eV": {"r²SCAN": -0.1, "HSE06": -0.17, "DD-PBE0": -0.16, "HISS": -0.25, "HSE06, relaxed": -0.16}, "level_(+1/−1)_with_that_sum,_from_the_conduction_edge_eV": {"r²SCAN": 0.21, "HSE06": -0.08, "DD-PBE0": -0.54, "HISS": -0.35, "HSE06, relaxed": -0.09}}, "notes": ["At charge −1 the ion lies 1.9 Å from its site, so that form may be better seen as an added ion near a neutral vacancy.", "In r²SCAN and HSE06 it's a shallow donor here, unless the ion can leave its site behind, and this form at −1 is at most metastable."], "note_on_the_runs": "A run of rough relaxations has up to four, with the time of all and the steps of the longest.", "run_times": ["rough r²SCAN relaxations of a search, in our DFT code, 35 runs (156 atoms): 146 to 2,214 s each on 4 vCPUs (AMD EPYC, Intel Xeon).", "relaxations with a learned potential, and not DFT (156 atoms): 6 s on one shared H100.", "r²SCAN relaxation and single point, in our DFT code, 3 runs (156 atoms): 213 to 455 s each on 8 vCPUs (AMD EPYC, Intel Xeon).", "single points in HSE06, DD-PBE0, HISS, with the search for lower states, in our DFT code, 3 runs (156 atoms): 40 to 41 s each on one H100.", "HSE06 relaxation and single point, in our DFT code, 3 runs (156 atoms): 28 to 34 s each on one H100.", "r²SCAN force constants by finite differences, in our DFT code, 3 runs (156 atoms): 153 to 670 s each on 8 vCPUs (AMD EPYC, Intel Xeon).", "the molecule Cl₂ in each method, with its modes, in our DFT code (2 atoms): 122 s on 8 vCPUs (AMD EPYC).", "the molecule O₂ in each method, in our DFT code (2 atoms): 43 s on one H200.", "single points in r²SCAN, HSE06, DD-PBE0, HISS, with the search for lower states, in our DFT code (156 atoms): 105 s on one H100.", "single points in HSE06, with the search for lower states, in our DFT code (156 atoms): 33 s on one H100."]}